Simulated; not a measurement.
{"formula": "RaYAgS3", "space_group": "C2/m", "property": "electric field gradients and quadrupole couplings", "method": {"name": "r²SCAN+rVV10", "program": "dft", "known_error": "In our tests on 74 crystals, 83 quadrupole couplings of various elements lay typically 10% from the measured ones, and within 25% four times in five, though small ones can be far off."}, "notes": ["The gradients are for atoms at rest. Vzz is the tensor's principal value of largest size. A coupling is the size of eQVzz/h, for the isotope's tabulated quadrupole moment Q (Stone, IAEA, INDC(NDS)-0833, 2021). A site's number counts its element's sites in the structure's order.", "We haven't compared a gradient at Ra with measurement, so the known error doesn't cover it.", "The values leave out spin–orbit coupling.", "The remaining notes are on the crystal's structure and ground state.", "Nearly all the compounds of Ra from which the hull is built are copies of like elements' compounds, so a missing competing phase is likelier than usual.", "r²SCAN+rVV10 puts Cu's and Ag's filled d levels too high, so such a compound's gap is typically 0.6 to 1.1 eV too narrow, and can close."], "structure": {"cell": {"a": 17.609, "b": 4.085, "c": 8.647, "beta": 102.6}, "sites": [["Ag", "4i", 0.0176, 0, 0.7091], ["Ra", "4i", 0.3632, 0, 0.9299], ["Y", "4i", 0.3372, 0, 0.4219], ["S", "2a", 0, 0, 0], ["S", "2d", 0, 0.5, 0.5], ["S", "4i", 0.1739, 0, 0.795], ["S", "4i", 0.175, 0, 0.3716]], "relaxed_in": "r²SCAN+rVV10", "starting_structure": "a guess, made by putting other elements into another crystal's structure, with its cell estimated from like compounds, by learned potentials and a fit to DFT's volumes"}, "values": {"sites": {"Ag": {"Vzz_1e21_V_per_m2": -5.14, "asymmetry": 0.47}, "Ra": {"Vzz_1e21_V_per_m2": -10.9, "asymmetry": 0.3}, "Y": {"Vzz_1e21_V_per_m2": -2.66, "asymmetry": 0.45}, "S1": {"Vzz_1e21_V_per_m2": 10.5, "asymmetry": 0.05, "Vzz_axis": "along c (towards a neighbouring Ag)", "isotope": "33S", "quadrupole_coupling_size_MHz": 17.7, "highest_NQR_line_MHz": 8.85}, "S2": {"Vzz_1e21_V_per_m2": -5.07, "asymmetry": 0.19, "Vzz_axis": "along a (towards a neighbouring Y)", "isotope": "33S", "quadrupole_coupling_size_MHz": 8.51, "highest_NQR_line_MHz": 4.28}, "S3": {"Vzz_1e21_V_per_m2": 2.66, "asymmetry": 0.8, "Vzz_axis": "towards a neighbouring Ag", "isotope": "33S", "quadrupole_coupling_size_MHz": 4.46, "highest_NQR_line_MHz": 2.45}, "S4": {"Vzz_1e21_V_per_m2": -0.99, "asymmetry": 0.33, "Vzz_axis": "at 54° to its shortest bond (to Y)", "isotope": "33S", "quadrupole_coupling_size_MHz": 1.67, "highest_NQR_line_MHz": 0.85}}}, "ground_state": {"method": "r²SCAN+rVV10", "program": "dft", "energy_above_hull_meV_per_atom": 19, "magnetic_order": "none"}, "notes_on_the_results": {"notes": ["By Löwdin's projections, S1's p orbital along the axis of Vzz holds 1.54 electrons, and the two across it 1.65 each on average; S2's p orbital along the axis of Vzz holds 1.67 electrons, and the two across it 1.64 each on average; S3's p orbital along the axis of Vzz holds 1.61 electrons, and the two across it 1.62 each on average. These counts move charge from anions to cations, so they compare only between sites with like neighbours, and to about 0.03 electron. In our tests an imbalance of under 0.2 electron followed the gradient poorly."]}, "run_times": {"this_property": ["r²SCAN+rVV10 single point with electric field gradients (12 atoms, 162 k-points): 11 s on 16 vCPUs (Intel Xeon).", "r²SCAN+rVV10 single point (12 atoms, 162 k-points): 20 s on 16 vCPUs (Intel Xeon).", "Together these used 8.3 vCPU-minutes."]}}